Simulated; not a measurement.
{"formula": "AgAlGe2O6", "space_group": "C2/c", "property": "Seebeck coefficient against doping and temperature", "of": {"carriers": "electrons"}, "method": {"name": "Boltzmann equation at a constant relaxation time, on HSE06's bands with spin–orbit coupling, as our own script fitted them to its levels and r²SCAN's", "program": "The DFT code and BoltzTraP2 26.3.1", "known_error": "In our only tests with gaps over 1 eV in r²SCAN, on three oxides and TiCoSb, whose gaps reach 2.2 eV, it fell short of all 14 measured coefficients, typically by a third."}, "notes": ["BoltzTraP2 interpolated the bands from 135 k-points that symmetry leaves distinct, and misses further points near the edges by about 1 meV.", "Each mass is that of one parabolic band with as many electrons and the same conductivity or Seebeck coefficient.", "The values without an axis are for grains of all orientations side by side. In so low a symmetry the axes are the conductivity's principal ones, which are found anew at each doping and temperature.", "While one sign of carrier conducts, the coefficient depends on how the relaxation time changes with energy, and not on its length. The second set of values has scattering in proportion to the density of states, which in doped crystals missed measurements by more, nearly always falling short, and sometimes had the wrong sign.", "The highest power factor is sought among the dopings of 10¹⁷ to 10²¹ per cm³ that give the coefficient the carriers' own sign, and leave the Fermi level within 0.5 eV of the gap.", "Doping only moves the Fermi level in the static crystal's bands, which is crude at 10²¹ per cm³. Phonon drag and polarons are left out, and whether the crystal can be so doped or so heated isn't calculated.", "The remaining notes are on the crystal's structure and ground state.", "r²SCAN puts Cu's and Ag's filled d levels too high, so such a compound's gap is typically 0.8 to 1.5 eV too narrow, and can close."], "caution": "Some of these results are doubtful; see the notes after them.", "values": {"net_doping_per_cm3": [1e+18, 1e+19, 1e+20, 1e+21], "seebeck_coefficient_microvolt_per_K": {"300 K": [-380, -191, -57, null], "600 K": [-469, -275, -107, null], "900 K": [-523, -326, -146, null]}, "seebeck_coefficient_with_scattering_by_density_of_states_microvolt_per_K": {"300 K": [-331, -150, -36, null], "600 K": [-421, -229, -73, null], "900 K": [-473, -278, -105, null]}, "seebeck_coefficient_by_axis_microvolt_per_K": {"best conducting": {"300 K": [-380, -191, -57, null], "600 K": [-469, -274, -107, null], "900 K": [-522, -326, -146, null]}, "second": {"300 K": [-380, -191, -57, null], "600 K": [-470, -275, -107, null], "900 K": [-523, -327, -147, null]}, "third": {"300 K": [-380, -191, -57, null], "600 K": [-469, -274, -107, null], "900 K": [-522, -326, -146, null]}}, "conductivity_over_relaxation_time_1e18_per_ohm_m_s": {"300 K": [0.068, 0.67, 6.4, null], "600 K": [0.066, 0.66, 6.3, null], "900 K": [0.064, 0.64, 6.2, null]}, "conductivity_over_relaxation_time_by_axis_1e18_per_ohm_m_s": {"best conducting": {"300 K": [0.075, 0.75, 7.2, null], "600 K": [0.074, 0.73, 7.1, null], "900 K": [0.072, 0.71, 6.9, null]}, "second": {"300 K": [0.065, 0.65, 6.2, null], "600 K": [0.063, 0.63, 6.1, null], "900 K": [0.062, 0.62, 6.0, null]}, "third": {"300 K": [0.063, 0.62, 5.9, null], "600 K": [0.061, 0.61, 5.9, null], "900 K": [0.06, 0.59, 5.7, null]}}, "fermi_level_above_the_conduction_band_bottom_eV": {"300 K": [-0.05, 0.02, 0.18, null], "600 K": [-0.15, -0.02, 0.17, null], "900 K": [-0.28, -0.09, 0.15, null]}, "conductivity_mass_in_electron_masses": {"300 K": [0.42, 0.42, 0.44, null], "600 K": [0.43, 0.43, 0.44, null], "900 K": [0.44, 0.44, 0.45, null]}, "seebeck_mass_in_electron_masses": {"300 K": [0.41, 0.41, 0.42, null], "600 K": [0.41, 0.41, 0.42, null], "900 K": [0.42, 0.42, 0.42, null]}, "highest_power_factor_over_relaxation_time_1e10_W_per_m_K2_s": {"300 K": 2.7, "600 K": 7.4, "900 K": 13}, "doping_at_that_power_factor_per_cm3": {"300 K": 2e+19, "600 K": 6e+19, "900 K": 1e+20}, "seebeck_coefficient_at_that_power_factor_microvolt_per_K": {"300 K": -129, "600 K": -135, "900 K": -134}, "gap_of_these_bands_eV": 3.21}, "structure": {"cell": {"a": 9.997, "b": 10.932, "c": 5.432, "beta": 112.04}, "sites": [["Ag", "4e", 0, 0.0978, 0.25], ["Al", "4e", 0, 0.7855, 0.25], ["Ge", "8f", 0.1907, 0.417, 0.1875], ["O", "8f", 0.0928, 0.2894, 0.045], ["O", "8f", 0.1233, 0.1125, 0.6932], ["O", "8f", 0.1537, 0.4577, 0.4688]], "relaxed_in": "r²SCAN", "starting_structure": "a calculated one from the Alexandria database"}, "ground_state": {"method": "r²SCAN", "program": "dft", "energy_above_hull_meV_per_atom": 75, "magnetic_order": "none"}, "notes_on_the_results": {"notes": ["The bands are r²SCAN's, corrected by a fit to HSE06's own levels at 38 k-points. Near the edges the fit misses a point that is left out of it by about 2 meV, on average.", "The bands have a gap of 3.21 eV, against a gap of 1.94 eV in r²SCAN with spin–orbit coupling.", "Within 0.3 eV of their bottom, the conduction bands have minima at Γ (one valley).", "A null Seebeck coefficient at one doping is where the Fermi level would lie over 0.5 eV beyond the gap, which wasn't calculated."]}, "run_times": {"this_property": ["r²SCAN+SOC single point with band energies, 4 runs (20 atoms, 36 k-points): from 23 s (bands at 8 k-points) to 63 s (bands at 82 k-points) on 16 vCPUs, summing to 2.8 min.", "Gaussian-process model of a hybrid's correction to the bands, 3 runs: 1 to 2 s each on 4 vCPUs (AMD EPYC), summing to 5 s.", "HSE06+SOC single point with band energies, 3 runs (20 atoms, 18 k-points, light settings): from 93 s (bands at 9 k-points) to 2.1 min (bands at 12 k-points) on 32 vCPUs (Intel Xeon), summing to 5.5 min.", "BoltzTraP2, band interpolation and Boltzmann transport (20 atoms, 5 bands, 135 irreducible k-points): 5 s on 4 vCPUs (AMD EPYC).", "BoltzTraP2, band interpolation and search for valleys (20 atoms, 5 bands, 135 irreducible k-points): 3 s on 4 vCPUs (AMD EPYC).", "Together these used 3.7 vCPU-hours."]}}